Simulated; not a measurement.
{"material": "Cmcm YGe(111) on R-3m Pt₂Te₃(0001)", "family": "joints between two conductors", "design": {"substrate": "Pt2Te3", "film": "YGe", "fit": 1}, "method": "One abrupt interface between two stoichiometric slabs in vacuum, at 0 K, with the film strained to the substrate. Indices are on the axes of each space group's standard setting. Each crystal was relaxed beforehand in r²SCAN+rVV10 in VASP. The learned potential PET-MAD ranked its faces and endings, and with D3 chose the arrangement, and but for magnetic metals and some other magnets set the film's thinning and inner displacements and each slab's far face, which DFT holds as they are. r²SCAN+rVV10 in our DFT code (PAW, 480 eV, dipole correction) relaxed up to 6 Å on each side of the interface, and the same atoms of each slab alone, for up to three pairs of endings. The values are those of the pair with the highest work of separation less the cost of its two cuts, which is the potential's less what the bare slabs gain in DFT.", "check_against_measurements": {"summary": "The works were compared with published values for 30 pairs. The 6 pairs of solid elements, whose values rest on estimated surface energies, were 0.27 J/m² off (root mean square), but the 24 of a metal on a carbide, nitride or boride, mostly measured as liquid drops and then raised by 28% (the median by which the solid metals' calculated surface energies exceed their liquids' measured surface tensions), were 1.3 J/m² too high on average, and their differences hardly beat predicting none (1.15 against 1.26 J/m²). The work functions of 41 faces, nearly all of elements, were 0.31 eV off, and 0.11 eV too low on average. Works between other compounds, and the distance, are unchecked. About a fifth of the library was added after this comparison: most of its magnets, ordered alloys and semimetals, every crystal of over 24 atoms, and those with Pr, Nd or a noble gas.", "properties": {"work of separation": {"bar": "missed, with an error in a change of 1.18 J/m², against a bar of 0.45 and 1.44 for predicting no change", "least_change_taken_as_resolved": "1.45 J/m²"}, "contact potential": {"bar": "missed, with an error in a change of 0.41 eV, against a bar of 0.30 and 0.82 for predicting no change", "least_change_taken_as_resolved": "0.45 eV"}}}, "warnings": ["Nothing tests how far the two crystals would react in time, or whether this interface could be grown. Other faces, endings or oxygen contents can give very different values."], "substrate": {"formula": "Pt2Te3", "space_group": "R-3m", "lattice_lengths_A": [4.014, 4.014, 51.778], "face": "(0001)", "cells_in_the_ending": 1, "outer_planes_before_relaxing": "Te, Pt at 1.4 Å, Te at 2.7 Å", "on_the_relaxed_bare_face": "each element's outermost atom lies at a depth of 0.0 Å for Te and 1.4 Å for Pt", "bare_work_function_eV": 4.67}, "film": {"formula": "YGe", "space_group": "Cmcm", "lattice_lengths_A": [4.276, 10.685, 3.942], "face": "(111)", "cells_in_the_ending": 1, "outer_planes_before_relaxing": "YGe, YGe at 0.8 Å, YGe at 2.9 Å", "on_the_relaxed_bare_face": "each element's outermost atom lies at a depth of 0.0 Å for Ge and 0.3 Å for Y", "note": "The lattice lengths are the unstrained crystal's, and the bare levels the strained film's.", "bare_work_function_eV": 3.77}, "fit": "3 cells of YGe(111) on 7 of Pt₂Te₃(0001), with [11-2] along [10-10], in 97.7 Å² and 130 atoms; the film is strained by +1.6% and −0.5% in the plane and +0.0% along its normal", "values": {"work_of_separation_J_per_m2": 0.89, "shortest_distance_across_A": 2.7, "contact_potential_eV": -0.9}, "standard_errors": {}, "definitions": {"work_of_separation_J_per_m2": "The energy to part the interface into two relaxed slabs, with the film still strained.", "shortest_distance_across_A": "The shortest distance between an atom of the substrate and one of the film.", "contact_potential_eV": "The film's work function less the substrate's, on the bare faces that join."}, "search": ["the learned potential PET-MAD, with D3's dispersion, relaxed 32 placings, and has a work of separation of 1.09 J/m² for this one", "Pt₂Te₃ ends, before relaxing and in one cell of its face, in Te, Pt at 1.4 Å, Te at 2.7 Å", "YGe ends, before relaxing and in one cell of its face, in YGe, YGe at 0.8 Å, YGe at 2.9 Å"], "other_endings": [], "bonding": "shortest distance across 2.70 Å (Ge–Te, the film's atom first); contacts within 1.17 times their covalent radii and 0.7 Å of both atoms' shortest: Ge–Te 3.1 per nm² at 2.70–2.89 Å, Y–Te 8.2 per nm² at 2.96–3.45 Å, Y–Pt 1.0 per nm² at 3.68 Å", "structure": {"cell_A": [[0.0, 6.952, 0.0], [-14.048, -3.476, 0.0], [0.0, 0.0, 43.2]], "symbols": "Te Pt Te Te Pt Pt Te Te Pt Te Te Pt Te Te Pt Pt Te Te Pt Te Te Pt Te Te Pt Pt Te Te Pt Te Te Pt Te Te Pt Pt Te Te Pt Te Te Pt Te Te Pt Pt Te Te Pt Te Te Pt Te Te Pt Pt Te Te Pt Te Te Pt Te Te Pt Pt Te Te Pt Te Ge Y Y Ge Ge Y Y Ge Ge Y Y Ge Ge Y Y Ge Ge Y Y Ge Ge Y Y Ge Ge Y Y Ge Ge Y Y Ge Ge Y Y Ge Ge Y Y Ge Ge Y Y Ge Ge Y Y Ge Ge Y Y Ge Ge Y Y Ge Ge Y Y Ge", "substrate_atoms": 70, "positions_from_the_learned_potential_A": [[-12.05, 2.31, 6.97], [-10.04, 1.15, 8.37], [-12.05, -0.0, 9.75], [-12.04, 2.32, 12.44], [-10.03, 1.16, 13.65], [-10.03, 3.48, 15.12], [-12.04, 2.32, 16.32], [-10.05, 1.12, 18.91], [-12.08, -0.0, 20.34], [-12.05, 2.36, 21.8], [-8.04, 2.31, 6.97], [-6.03, 1.15, 8.37], [-8.04, -0.0, 9.75], [-8.03, 2.32, 12.44], [-6.02, 1.16, 13.65], [-6.02, 3.48, 15.12], [-8.03, 2.32, 16.32], [-5.98, 1.2, 18.96], [-7.98, -0.02, 20.31], [-8.05, 2.29, 21.62], [-10.04, -1.16, 6.97], [-8.04, 4.63, 8.37], [-10.05, 3.47, 9.75], [-10.03, -1.16, 12.44], [-8.03, 4.63, 13.65], [-8.03, -0.0, 15.12], [-10.03, -1.16, 16.32], [-7.99, 4.64, 18.94], [-10.04, 3.43, 20.27], [-10.03, -1.2, 21.6], [-4.02, 2.31, 6.97], [-2.02, 1.15, 8.37], [-4.02, -0.0, 9.75], [-4.01, 2.32, 12.44], [-2.01, 1.16, 13.65], [-2.01, 3.48, 15.12], [-4.01, 2.32, 16.32], [-2.06, 1.15, 18.98], [-4.04, 0.03, 20.47], [-3.98, 2.33, 21.96], [-6.03, -1.16, 6.97], [-4.02, 4.63, 8.37], [-6.03, 3.47, 9.75], [-6.02, -1.16, 12.44], [-4.01, 4.63, 13.65], [-4.01, -0.0, 15.12], [-6.02, -1.16, 16.32], [-4.03, 4.67, 19.05], [-6.01, 3.48, 20.41], [-6.06, -1.17, 21.91], [-0.01, 2.31, 6.97], [-12.05, -2.32, 8.37], [-0.01, 6.95, 9.75], [-14.05, -1.16, 12.44], [-12.04, -2.32, 13.65], [-12.04, -0.0, 15.12], [-0.0, 2.32, 16.32], [-12.06, -2.31, 18.92], [-14.04, 3.45, 20.31], [-0.05, 2.26, 21.68], [-2.02, 5.79, 6.97], [-0.01, 4.63, 8.37], [-2.02, 3.47, 9.75], [-2.01, 5.79, 12.44], [-14.05, 1.16, 13.65], [-0.0, 6.95, 15.12], [-2.01, 5.79, 16.32], [-14.01, 1.19, 18.87], [-2.0, 3.46, 20.31], [-1.93, 5.72, 21.73], [-12.29, -0.65, 36.23], [-9.54, -1.96, 35.97], [-10.35, 1.54, 35.41], [-12.3, 3.83, 35.42], [-10.44, 4.07, 33.38], [-12.42, -0.68, 33.25], [-13.33, 2.87, 32.64], [-10.64, 1.58, 32.49], [-13.41, -1.6, 30.62], [-10.74, 4.06, 30.46], [-11.65, 0.67, 29.84], [-13.66, 2.86, 29.69], [-11.75, 3.15, 27.79], [-13.73, -1.61, 27.63], [-9.96, -1.54, 27.1], [-11.95, 0.66, 26.89], [-0.76, 0.92, 24.91], [-12.07, 3.16, 24.82], [-8.21, 3.21, 24.39], [-10.16, -1.57, 24.23], [-7.6, 2.83, 36.23], [-4.86, 1.51, 35.97], [-5.67, 5.02, 35.41], [-7.62, 0.36, 35.42], [-5.75, 0.59, 33.38], [-7.74, 2.79, 33.25], [-8.65, -0.6, 32.64], [-5.96, 5.06, 32.49], [-8.73, 1.87, 30.62], [-6.06, 0.58, 30.46], [-6.97, 4.15, 29.84], [-8.97, -0.62, 29.69], [-7.05, -0.33, 27.79], [-9.04, 1.87, 27.69], [-5.27, 1.92, 27.09], [-7.24, 4.15, 26.95], [-10.08, 0.95, 25.02], [-7.34, -0.33, 24.77], [-3.61, -0.23, 24.07], [-5.61, 1.92, 24.25], [-2.92, -0.65, 36.23], [-0.17, 4.99, 35.97], [-0.99, 1.54, 35.41], [-2.93, 3.83, 35.42], [-1.07, 4.07, 33.38], [-3.05, -0.68, 33.25], [-3.96, 2.87, 32.64], [-1.28, 1.58, 32.49], [-4.05, 5.35, 30.62], [-1.37, 4.06, 30.46], [-2.28, 0.67, 29.84], [-4.29, 2.86, 29.69], [-2.38, 3.13, 27.77], [-4.36, 5.34, 27.66], [-0.61, 5.41, 27.08], [-2.57, 0.66, 26.86], [-5.4, 4.36, 25.02], [-2.68, 3.15, 24.76], [-12.79, -0.19, 24.15], [-0.75, 5.36, 24.23]], "relaxed_positions_A": [[-12.05, 2.31, 6.97], [-10.04, 1.15, 8.37], [-12.05, -0.0, 9.75], [-12.04, 2.32, 12.44], [-10.03, 1.16, 13.65], [-10.03, 3.48, 15.12], [-12.04, 2.32, 16.32], [-10.05, 1.18, 18.9], [-12.07, 0.04, 20.33], [-12.03, 2.4, 21.73], [-8.04, 2.31, 6.97], [-6.03, 1.15, 8.37], [-8.04, -0.0, 9.75], [-8.03, 2.32, 12.44], [-6.02, 1.16, 13.65], [-6.02, 3.48, 15.12], [-8.03, 2.32, 16.32], [-5.97, 1.24, 18.96], [-7.98, 0.04, 20.3], [-8.05, 2.36, 21.61], [-10.04, -1.16, 6.97], [-8.04, 4.63, 8.37], [-10.05, 3.47, 9.75], [-10.03, -1.16, 12.44], [-8.03, 4.63, 13.65], [-8.03, 0.0, 15.12], [-10.03, -1.16, 16.32], [-8.0, 4.69, 18.92], [-10.05, 3.5, 20.24], [-10.03, -1.15, 21.59], [-4.02, 2.31, 6.97], [-2.02, 1.15, 8.37], [-4.02, -0.0, 9.75], [-4.01, 2.32, 12.44], [-2.01, 1.16, 13.65], [-2.01, 3.48, 15.12], [-4.01, 2.32, 16.32], [-2.08, 1.16, 18.97], [-4.04, 0.05, 20.45], [-3.96, 2.38, 21.95], [-6.03, -1.16, 6.97], [-4.02, 4.63, 8.37], [-6.03, 3.47, 9.75], [-6.02, -1.16, 12.44], [-4.01, 4.63, 13.65], [-4.01, 0.0, 15.12], [-6.02, -1.16, 16.32], [-4.02, 4.7, 19.03], [-6.01, 3.53, 20.39], [-6.07, -1.14, 21.87], [-0.01, 2.31, 6.97], [-12.05, -2.32, 8.37], [-0.01, 6.95, 9.75], [-14.05, -1.16, 12.44], [-12.04, -2.32, 13.65], [-12.04, 0.0, 15.12], [0.0, 2.32, 16.32], [-12.06, -2.27, 18.9], [-14.04, 3.49, 20.28], [-0.04, 2.29, 21.65], [-2.02, 5.79, 6.97], [-0.01, 4.63, 8.37], [-2.02, 3.47, 9.75], [-2.01, 5.79, 12.44], [-14.05, 1.16, 13.65], [0.0, 6.95, 15.12], [-2.01, 5.79, 16.32], [-14.01, 1.21, 18.85], [-2.0, 3.48, 20.28], [-1.93, 5.73, 21.69], [-12.29, -0.72, 36.24], [-9.55, -2.03, 35.99], [-10.36, 1.48, 35.43], [-12.31, 3.77, 35.44], [-10.45, 4.0, 33.39], [-12.43, -0.75, 33.27], [-13.34, 2.81, 32.66], [-10.65, 1.51, 32.51], [-13.42, -1.67, 30.63], [-10.75, 3.99, 30.48], [-11.66, 0.6, 29.86], [-13.66, 2.79, 29.7], [-11.77, 3.08, 27.82], [-13.75, -1.7, 27.65], [-9.97, -1.6, 27.12], [-11.97, 0.56, 26.93], [-0.75, 0.82, 24.93], [-12.05, 3.06, 24.84], [-8.25, 3.08, 24.47], [-10.16, -1.67, 24.23], [-7.61, 2.76, 36.24], [-4.87, 1.44, 35.99], [-5.68, 4.95, 35.43], [-7.63, 0.29, 35.44], [-5.76, 0.52, 33.39], [-7.74, 2.72, 33.27], [-8.66, -0.67, 32.66], [-5.97, 4.99, 32.51], [-8.74, 1.81, 30.63], [-6.07, 0.52, 30.48], [-6.98, 4.08, 29.86], [-8.98, -0.68, 29.7], [-7.06, -0.39, 27.81], [-9.07, 1.79, 27.71], [-5.27, 1.85, 27.09], [-7.26, 4.08, 26.98], [-10.09, 0.82, 25.02], [-7.33, -0.45, 24.8], [-3.6, -0.3, 24.09], [-5.64, 1.83, 24.24], [-2.93, -0.72, 36.24], [-0.18, 4.92, 35.99], [-1.0, 1.48, 35.43], [-2.94, 3.77, 35.44], [-1.08, 4.0, 33.39], [-3.06, -0.75, 33.27], [-3.97, 2.81, 32.66], [-1.29, 1.51, 32.51], [-4.06, 5.28, 30.63], [-1.38, 3.99, 30.48], [-2.29, 0.6, 29.86], [-4.3, 2.79, 29.7], [-2.39, 3.07, 27.8], [-4.38, 5.27, 27.67], [-0.61, 5.33, 27.09], [-2.6, 0.57, 26.87], [-5.41, 4.27, 25.03], [-2.69, 3.07, 24.81], [-12.83, -0.32, 24.23], [-0.72, 5.3, 24.21]], "largest_force_eV_per_A": 0.05}, "run_times": ["structure search with the learned potential PET-MAD and D3 (130 atoms): 185 s on 16 vCPUs (AMD EPYC).", "r²SCAN+rVV10 relaxation of a slab in our DFT code, 3 runs (60 to 130 atoms): 104 to 635 s each on 16 vCPUs (AMD EPYC, Intel Xeon).", "r²SCAN+rVV10 single point of a slab in our DFT code, 3 runs (60 to 130 atoms): 43 to 259 s each on 16 vCPUs (AMD EPYC)."]}